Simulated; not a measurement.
{"material": "amorphous Ge₃₈In₁₀Se₅₂", "family": "infrared chalcogenide glasses", "design": {"base": "Se", "second": "Ge", "second_percent": 38, "third": "In", "third_percent": 10, "fourth": null, "fourth_percent": 0}, "nominal_atomic_percent": {"Ge": 38.0, "In": 10.0, "Se": 52.0}, "method": "One cell of this glass, which learned potentials quenched from the melt and DFT then relaxed. One cell's values scatter about the glass's. The melts were cooled under a load, which was chosen to bring six trial glasses near their measured densities. So fast a quench leaves more disorder than a real glass has, and the composition may really crystallise or unmix. VASP then calculated the cells in r²SCAN+rVV10 at one k-point, without spin. A cell counts as relaxed if no force is over 0.15 eV/Å. A learned potential proposes how the ions follow a strain or a field, and directions in which it slides are pinned. That can leave one cell's modulus a fifth too high. The moduli are Voigt's averages, an upper bound. Neighbours are counted within 0.4 Å of the sum of their covalent radii but not across four-membered rings, and their means are over the atoms. The mean bond length averages each kind of bond's median. The formation energy is from the elements' crystals and molecules, whose runs had their own cutoff and k-meshes, with no correction. The electrons' responses are plain r²SCAN's. The spectrum is of independent electrons on a finer mesh, with the empty bands raised by HSE06's shift. Tauc's line is fitted where α is 100,000 to 400,000 per cm. The index is at 1550 nm, from that spectrum alone. The index leaves out the defects' absorption, below the Tauc gap or under 0.25 eV in r²SCAN. A nearly gapless cell's index can be a fifth from the others'.", "check_against_measurements": {"summary": "Against measurements on chalcogenide films and glasses, this method's mean error, and its root-mean-square error in a change, were: density 3% low and 4% (32 cases, and 1 with no value); Young's modulus 14% low and 20% (32 cases); index 7% high and 11% (18 cases); dielectric constant κ 4% high and 24% (8 cases, and 2 with no value); Tauc gap 22% low and 29% (27 cases). Over amorphous materials of all sorts, they were 1% high and 2% for 50 bond lengths, and 1% high and 13% for 53 coordination numbers. Between like materials the Tauc gap did no better than predicting no change. There were too few cases to judge dielectric constant κ. No formation energy or thermal conductivity was compared.", "properties": {"density": {"bar": "met", "least_change_taken_as_resolved": "10%"}, "Young's modulus": {"bar": "missed, with an error in a change of 20%, against a bar of 13% and 44% for predicting no change", "least_change_taken_as_resolved": "22%"}, "refractive index": {"bar": "missed, with an error in a change of 11%, against a bar of 3.5% and 22% for predicting no change", "least_change_taken_as_resolved": "13%"}, "mean bond length": {"bar": "missed, with an error in a change of 2.7% among films, against a bar of 2% and 22% for predicting no change", "least_change_taken_as_resolved": "4%"}, "mean coordination number": {"bar": "missed, with an error in a change of 13% (15% among films), against a bar of 10% and 69% for predicting no change", "least_change_taken_as_resolved": "17%"}}, "failed": {"Tauc gap, between like materials": "an error in a change of 29%, against a bar of 9% and 24% for predicting no change"}}, "atoms_in_the_cell": {"Ge": 38, "In": 10, "Se": 52}, "density_g_per_cm3": 5.065, "youngs_modulus_gpa": 36.148, "mean_coordination": 3.08, "mean_bond_length_angstrom": 2.534, "formation_energy_ev_per_atom": -0.223, "static_dielectric_constant": 22.709, "refractive_index": 3.588, "tauc_gap_ev": 0.709, "bulk_modulus_gpa": 25.942, "shear_modulus_gpa": 14.257, "electronic_dielectric_constant": 11.325, "hse06_gap_between_levels_at_gamma_ev": 0.888, "failures": [], "structure_from_the_learned_potential": {"cubic_cell_side_angstrom": 13.785, "positions_angstrom": {"Ge": [[0.961, 12.842, 6.186], [2.673, 11.329, 2.405], [11.234, 6.037, 4.374], [1.191, 0.173, 0.296], [4.412, 8.534, 8.569], [0.576, 11.836, 3.808], [1.697, 2.733, 5.626], [1.668, 9.248, 6.491], [11.487, 0.349, 3.311], [9.132, 6.274, 9.077], [10.098, 10.667, 12.357], [11.129, 13.647, 7.077], [0.059, 4.268, 6.856], [7.857, 12.353, 2.098], [8.02, 13.506, 12.178], [0.806, 4.876, 9.196], [5.168, 2.651, 6.744], [1.232, 1.963, 11.012], [7.426, 11.661, 10.486], [4.886, 0.373, 9.675], [11.619, 3.428, 7.668], [5.936, 6.364, 0.843], [1.795, 5.96, 4.016], [13.486, 12.353, 9.833], [8.14, 4.461, 7.622], [9.13, 2.057, 1.49], [8.792, 10.339, 3.528], [7.58, 5.608, 11.308], [1.904, 1.024, 7.535], [7.03, 11.255, 6.837], [0.042, 8.72, 8.403], [8.697, 9.407, 10.687], [4.779, 8.605, 0.441], [12.759, 5.112, 10.976], [11.555, 8.95, 13.419], [6.702, 4.492, 4.004], [8.447, 6.148, 0.979], [10.464, 7.553, 1.37]], "In": [[3.842, 6.106, 11.326], [0.682, 7.466, 2.073], [0.808, 3.883, 0.418], [0.888, 8.314, 12.027], [11.546, 1.051, 11.418], [3.461, 1.974, 2.972], [8.074, 8.041, 6.002], [10.888, 9.512, 8.593], [4.977, 12.225, 13.091], [4.91, 10.548, 5.183]], "Se": [[6.669, 5.697, 6.077], [7.498, 7.916, 12.202], [3.702, 8.737, 12.093], [2.724, 3.711, 9.999], [12.492, 1.114, 5.34], [10.311, 7.151, 6.965], [6.576, 2.949, 8.63], [6.461, 2.259, 4.746], [3.821, 8.138, 6.021], [1.01, 10.247, 10.108], [2.54, 1.974, 13.237], [12.098, 11.873, 2.91], [12.074, 7.526, 11.468], [10.741, 4.425, 9.734], [12.855, 11.735, 7.269], [6.392, 10.357, 0.394], [7.685, 12.935, 8.451], [0.325, 9.447, 4.516], [4.52, 12.439, 3.37], [6.891, 9.16, 8.096], [9.079, 0.374, 3.539], [2.47, 11.875, 13.772], [0.944, 3.851, 3.052], [5.555, 4.791, 12.859], [3.295, 8.962, 2.305], [8.802, 4.538, 2.895], [13.565, 6.332, 5.625], [6.178, 0.665, 13.376], [1.842, 6.106, 13.357], [12.039, 5.853, 1.868], [4.303, 0.419, 7.043], [10.681, 8.626, 3.489], [1.672, 7.082, 9.373], [4.873, 5.379, 2.76], [13.187, 13.208, 12.732], [6.876, 8.865, 3.814], [9.05, 1.705, 11.437], [11.582, 2.039, 1.66], [9.207, 4.763, 13.075], [9.69, 3.097, 6.317], [4.972, 11.705, 10.478], [13.719, 9.527, 0.496], [10.995, 12.078, 10.573], [12.432, 1.373, 8.789], [2.767, 11.345, 6.906], [5.264, 6.328, 9.145], [9.537, 12.565, 0.144], [2.346, 0.013, 9.914], [3.486, 4.283, 6.251], [0.945, 0.541, 2.557], [12.413, 3.485, 12.717], [9.25, 10.939, 5.841]]}}, "structure_relaxed_by_dft": {"cubic_cell_side_angstrom": 13.799, "positions_angstrom": {"Ge": [[0.937, 12.907, 6.041], [2.668, 11.278, 2.383], [11.059, 5.693, 4.902], [1.199, 0.183, 0.231], [4.568, 8.504, 8.57], [0.574, 11.924, 3.693], [1.816, 2.796, 5.731], [1.673, 9.212, 6.461], [11.452, 0.369, 3.283], [9.149, 6.255, 9.0], [10.044, 10.814, 12.524], [11.149, 13.598, 6.991], [0.148, 4.094, 7.064], [7.711, 12.592, 2.055], [7.937, 13.613, 12.133], [0.983, 4.626, 9.348], [5.227, 2.597, 6.735], [1.367, 1.965, 10.987], [7.497, 11.662, 10.528], [4.781, 0.406, 9.874], [11.697, 3.402, 7.796], [5.938, 6.436, 0.799], [1.782, 5.897, 4.372], [13.689, 12.286, 9.898], [8.205, 4.537, 7.45], [9.086, 2.134, 1.435], [8.606, 10.525, 3.396], [7.6, 5.551, 11.302], [1.871, 0.989, 7.494], [7.031, 11.258, 6.914], [0.132, 8.414, 8.376], [8.742, 9.424, 10.818], [4.791, 8.652, 0.41], [13.15, 5.267, 11.203], [11.502, 9.16, 13.6], [6.615, 4.496, 3.928], [8.425, 6.182, 0.93], [10.394, 7.623, 1.407]], "In": [[3.736, 6.084, 11.19], [0.502, 7.442, 2.488], [0.348, 3.919, 0.762], [0.828, 8.451, 12.206], [11.544, 1.078, 11.407], [3.658, 2.009, 2.454], [8.236, 8.208, 5.776], [11.137, 9.484, 9.061], [4.904, 12.197, 12.991], [4.876, 10.694, 5.304]], "Se": [[6.741, 5.793, 5.936], [7.426, 7.88, 12.169], [3.69, 8.755, 12.111], [3.069, 3.486, 9.938], [12.531, 1.096, 5.277], [10.379, 7.232, 6.913], [6.89, 2.793, 8.415], [6.328, 2.239, 4.599], [3.884, 8.228, 5.968], [1.105, 10.078, 10.073], [2.48, 2.03, 13.29], [12.067, 11.904, 2.88], [11.936, 7.906, 11.612], [10.813, 4.553, 9.664], [12.903, 11.742, 7.206], [6.404, 10.414, 0.379], [7.849, 12.888, 8.469], [0.223, 9.463, 4.517], [4.452, 12.482, 3.382], [7.047, 9.092, 8.059], [9.056, 0.47, 3.569], [2.439, 11.833, 0.005], [1.194, 3.683, 3.494], [5.526, 4.856, 12.841], [3.263, 8.935, 2.282], [8.736, 4.562, 2.858], [13.455, 6.144, 5.892], [6.015, 0.709, 13.234], [1.479, 5.931, 12.732], [12.028, 5.998, 1.95], [4.319, 0.414, 7.176], [10.33, 8.78, 3.491], [1.941, 6.807, 8.929], [4.803, 5.43, 2.698], [13.186, 13.163, 12.742], [6.7, 9.044, 3.784], [8.991, 1.691, 11.218], [11.553, 2.033, 1.612], [9.228, 4.747, 13.095], [9.971, 3.411, 6.084], [5.075, 11.654, 10.398], [13.719, 9.503, 0.701], [11.047, 12.013, 10.654], [12.374, 1.271, 8.768], [2.666, 11.348, 6.934], [5.415, 6.293, 9.157], [9.438, 12.807, 0.154], [2.464, 13.608, 10.401], [3.629, 4.31, 6.354], [0.967, 0.534, 2.524], [12.358, 3.361, 12.526], [9.176, 10.997, 5.74]]}}, "run_times": ["melt and quench on a learned NEP in LAMMPS, and an anneal on PET-MAD-S 1.6, 6 runs (100 atoms): 767 to 816 s each on 4 vCPUs (Intel Xeon).", "r²SCAN+rVV10 relaxation in VASP, 6 runs (100 atoms): 419 to 1,007 s each on 16 vCPUs (AMD EPYC, Intel Xeon).", "r²SCAN response to a field in VASP, 4 runs (100 atoms): 1,548 to 4,088 s each on 16 vCPUs (AMD EPYC).", "r²SCAN+rVV10 force constants in VASP, 4 runs (100 atoms): 353 to 699 s each on 16 vCPUs (AMD EPYC, Intel Xeon).", "r²SCAN+rVV10 elastic constants in VASP, 6 runs (100 atoms): 676 to 1,007 s each on 16 vCPUs (AMD EPYC, Intel Xeon).", "HSE06 levels in VASP, 4 runs (100 atoms): 145 to 187 s each on 16 vCPUs (AMD EPYC, Intel Xeon).", "r²SCAN optical spectrum in VASP, 4 runs (100 atoms): 354 to 634 s each on 16 vCPUs (AMD EPYC, Intel Xeon)."]}